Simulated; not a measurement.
{"formula": "Mn3B4", "space_group": "Immm", "property": "Raman spectrum", "method": {"name": "harmonic modes at Γ, from force constants by displacements in r²SCAN", "program": "The DFT code, with our own scripts for the modes and their symmetries", "known_error": "In our tests on 8 metals, half of 23 measured Raman lines were met within 2.1%, but three were 13 to 15% off."}, "notes": ["Only a few kinds of bond are examined in naming a mode's motion, so it may also stretch others.", "The lines' areas aren't calculated.", "Scattering by magnons is left out.", "The k-points can move a metal's low modes far: in our tests a denser mesh raised one by half in one metal, and made a large imaginary one real in another.", "The remaining notes are on the crystal's structure and ground state.", "r²SCAN can give a metal moments that are too large, or that the real one lacks, and can choose the wrong order."], "caution": "Some of these results are doubtful; see the notes after them.", "values": {"lines_allowed_by_symmetry": 9, "strongest_line_cm-1": null, "strongest_line_percent_of_area": null, "strongest_line_efficiency_1e-9_per_cm_per_sr": null, "total_efficiency_1e-9_per_cm_per_sr": null, "lines": [{"frequency_cm-1": 215, "symmetry": "B2g", "kinetic_energy_and_motion": "Mn 94%"}, {"frequency_cm-1": 228, "symmetry": "B3g", "kinetic_energy_and_motion": "Mn 87%"}, {"frequency_cm-1": 322, "symmetry": "Ag", "kinetic_energy_and_motion": "Mn 100%"}, {"frequency_cm-1": 467, "symmetry": "B2g", "kinetic_energy_and_motion": "B 94%"}, {"frequency_cm-1": 497, "symmetry": "B3g", "kinetic_energy_and_motion": "B 88%"}, {"frequency_cm-1": 523, "symmetry": "B3g", "kinetic_energy_and_motion": "B 99%"}, {"frequency_cm-1": 550, "symmetry": "Ag", "kinetic_energy_and_motion": "B 100%"}, {"frequency_cm-1": 810, "symmetry": "B2g", "kinetic_energy_and_motion": "B 99%; stretches B–B"}, {"frequency_cm-1": 883, "symmetry": "Ag", "kinetic_energy_and_motion": "B 100%; stretches B–B"}], "optical_modes_by_where_symmetry_allows_them": {"Raman": "3Ag + 3B2g + 3B3g", "infrared": "3B1u + 3B2u + 3B3u"}}, "structure": {"cell": {"a": 2.943, "b": 3.004, "c": 12.876}, "sites": [["Mn", "2a", 0, 0, 0], ["Mn", "4j", 0.5, 0, 0.1873], ["B", "4i", 0, 0, 0.4334], ["B", "4j", 0.5, 0, 0.3585]], "relaxed_in": "r²SCAN", "starting_structure": "a measured one from the Crystallography Open Database"}, "ground_state": {"method": "r²SCAN", "program": "dft", "energy_above_hull_meV_per_atom": 20, "magnetic_order": "ferromagnetic"}, "notes_on_the_results": {"notes": ["In r²SCAN the crystal has no gap, so any laser would be in resonance.", "A separate calculation of its harmonic spectrum, by frozen waves, found no imaginary mode at its own wavevectors."]}, "run_times": {"this_property": ["r²SCAN finite-difference Γ-point phonons with their ground state (7 atoms, 1,600 k-points, spin-polarised): 5.4 min on 16 vCPUs (AMD EPYC)."]}}